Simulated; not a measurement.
{"formula": "Nb14WIn", "space_group": "P4/mmm", "property": "relaxed structure and formation energy", "method": {"name": "r²SCAN", "program": "dft", "known_error": "On alloys and other crystals with few anions or none in our tests, it missed measured formation enthalpies by 0.05 eV per atom and volumes by 1.5% on average. Its competing phases and elements may have used any of our builds. Put on one zero, their energies agreed within 0.13 meV per atom in nine of ten, but about one magnetic run in fifty ended in another state."}, "notes": ["A learned potential took the relaxation's first steps, and DFT finished it. No distortion of lower symmetry was looked for, except any that an order of spins or orbitals brings, so the crystal may be unstable against one.", "The values with spin–orbit coupling rest on a further run, with no atom moved. All the others leave it out.", "The hull is built from a list of measured and predicted phases of these elements, in the same method. Most of those were relaxed by a learned potential and then loosely by DFT, which in a few left the potential's cell as it was.", "In our tests the cohesive energies of 22 transition metals missed by 0.4 eV per atom on average, and a compound carries its elements' errors in proportion.", "The states at the Fermi level are averaged over about 0.1 eV.", "A label such as Nb1 counts that element's sites, in the structure's order.", "The formation energy is relative to bcc Nb, bcc W and tetragonal In.", "Our list of phases has no other structure of this formula, so none was compared."], "structure": {"cell": {"a": 6.614, "c": 6.613}, "sites": [["Nb", "1a", 0, 0, 0], ["Nb", "1c", 0.5, 0.5, 0], ["Nb", "2e", 0, 0.5, 0.5], ["Nb", "2f", 0, 0.5, 0], ["Nb", "8r", 0.2418, 0.2418, 0.2474], ["W", "1b", 0, 0, 0.5], ["In", "1d", 0.5, 0.5, 0.5]], "relaxed_in": "r²SCAN", "before_relaxation": {"source": "a calculated one from the Alexandria database", "space_group": "P4/mmm", "cell": {"a": 6.633, "c": 6.652}, "sites": [["Nb", "1a", 0, 0, 0], ["Nb", "1c", 0.5, 0.5, 0], ["Nb", "2e", 0, 0.5, 0.5], ["Nb", "2f", 0, 0.5, 0], ["Nb", "8r", 0.2424, 0.2424, 0.2477], ["W", "1b", 0, 0, 0.5], ["In", "1d", 0.5, 0.5, 0.5]]}}, "values": {"formation_energy_eV_per_atom": -0.012, "energy_above_hull_meV_per_atom": 17, "cohesive_energy_eV_per_atom": 6.29, "band_gap_eV": 0.0, "states_at_fermi_level_per_eV_per_atom": 1.12, "unenhanced_sommerfeld_coefficient_mJ_per_K2_per_mol_of_atoms": 2.65, "density_g_per_cm3": 9.18, "volume_Å3_per_atom": 18.08, "magnetic_order": "none", "formation_energy_with_spin_orbit_eV_per_atom": -0.011, "band_gap_with_spin_orbit_eV": 0.0, "states_at_fermi_level_with_spin_orbit_per_eV_per_atom": 1.12, "dimensions_of_bonding": 3, "is_polar": false, "nearest_neighbours_Å": {"Nb–Nb": 2.79, "Nb–W": 2.81, "Nb–In": 2.94}, "neighbours": {"Nb1": "12 Nb (8 at 2.79 and 4 at 3.31 Å) and 2 W at 3.31 Å", "Nb2": "12 Nb (8 at 2.92 and 4 at 3.31 Å) and 2 In at 3.31 Å", "Nb3": "10 Nb (8 at 2.87 and 2 at 3.31 Å), 2 W at 3.31 Å and 2 In at 3.31 Å", "Nb4": "14 Nb (8 at 2.86 and 6 at 3.31 Å)", "Nb5": "12 Nb at 2.79 to 3.42 Å, 1 W at 2.81 Å and 1 In at 2.94 Å", "W": "14 Nb (8 at 2.81 and 6 at 3.31 Å)", "In": "14 Nb (8 at 2.94 and 6 at 3.31 Å)"}, "lowest_mixture_of_other_formulas": [{"formula": "Nb", "share_of_atoms": 0.625}, {"formula": "Nb3In", "space_group": "P4/mmm", "share_of_atoms": 0.25, "formation_energy_eV_per_atom": -0.085, "structure_is_from": "Alexandria"}, {"formula": "NbW", "space_group": "Fd-3m", "share_of_atoms": 0.125, "formation_energy_eV_per_atom": -0.058, "structure_is_from": "OQMD"}], "energy_above_that_mixture_meV_per_atom": 17}, "notes_on_the_results": {"notes": ["The relaxed crystal is itself among the listed phases, one from Alexandria.", "No lower state came from starting with parallel or opposed spins."]}, "run_times": {"relaxation_and_ground_state": ["The learned potential PET-MAD, first guess at the structure, which DFT may not use (16 atoms): 15 s on 4 vCPUs (AMD EPYC).", "r²SCAN single point, 13 runs (16 atoms): from 11 s (108 k-points, light settings) to 35 s (108 k-points, spin-polarised, light settings) on 4 vCPUs (AMD EPYC), summing to 4.7 min.", "r²SCAN single point (16 atoms, 686 k-points): 13 s on 16 vCPUs (AMD EPYC).", "r²SCAN relaxation, 2 runs (16 atoms): 11 s (128 k-points, 5 steps) and 21 s (686 k-points, 4 steps) on 16 vCPUs (AMD EPYC).", "r²SCAN single point with band energies (16 atoms, 150 k-points, bands at 98 k-points): 16 s on 16 vCPUs (AMD EPYC).", "r²SCAN single point with density of states (16 atoms, 54 k-points, 432-point k-mesh for the density of states): 7 s on 16 vCPUs (AMD EPYC).", "r²SCAN+SOC single point with density of states (16 atoms, 54 k-points, 432-point k-mesh for the density of states): 29 s on 16 vCPUs (AMD EPYC).", "Together these used 46 vCPU-minutes."]}}